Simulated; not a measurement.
{"molecule": "IrF3(NH2)", "what": "The cross section and rate for the ionisation of amidotrifluoroiridium by electrons, with its polarisability, in the gas", "formula": "H2F3IrN", "ligands": {"NH2": "amido"}, "about": "Each species is calculated as one molecule in vacuum, in its lowest form found. Molecules are chosen to fill series, and some have never been made.", "series": ["The ions of MF3(NH2), in the gas", "The ions of IrF3X, in the gas", "The ions of IrFₙ(NH2), in the gas"], "method": {"structure": "The lowest form found of the neutral, a quartet, from starts that the learned potential OrbMol-v2 proposed. It was relaxed in ωB97X-D3(BJ), in PySCF.", "cross_section": "The binary-encounter-Bethe (BEB) model of Kim and Rudd (Phys. Rev. A 50, 3954), a formula with no fitted constant, on the binding and kinetic energies of Hartree–Fock orbitals from PySCF 2.15.1. Those are in def2-TZVP. The level with the largest share (65%) of the orbital that ωB97X-D3(BJ)'s ion lacks is moved to ωB97M-V's vertical ionisation energy, as is any that lies above that, and the others keep Hartree–Fock's energies, which are often too deep. The rates depend strongly on those levels, so they're rougher than the peak. It's the total over all the ions that a collision gives, but leaves out excitation followed by autoionisation. Orbitals of like energies are listed together. Atoms beyond Ne have that basis uncontracted, and SBKJC core potentials, after Huo and Kim (Chem. Phys. Lett. 319, 576). Ionisation from those cores is left out.", "on_G₀W₀'s_levels": "The same sum, on ωB97X-D3(BJ)'s orbitals in that basis, with their binding energies from PySCF's G₀W₀ (density-fitted, by analytic continuation), and with no level moved. Each estimates a band of the photoelectron spectrum, without spin–orbit coupling, though beyond about 20 eV a real band often breaks up into satellites. Levels that DFT puts deeper than 40 eV only keep DFT's energies, and are marked so. A level's make-up is Löwdin's, in the free atoms' orbitals. Each spin has levels of its own, which only roughly stand for the ion's multiplets.", "dipole_and_polarisability": "ωB97M-V without its VV10 term, in PySCF, with all electrons in x2c-TZVPPall and diffuse functions. The polarisability is the electronic part alone, from the dipole in small static fields."}, "checks_against_measurements": ["On 1 measured peak cross section of a transition metal's compound, BEB on Hartree–Fock's levels is off by 0.30 Å² (2.0%), but that is too few to judge. BEB on G₀W₀'s levels is off by 9.7%.", "The rates, and the cross sections away from the peak, aren't checked.", "On 23 measured first photoelectron bands of transition metals' compounds (mostly closed shells), G₀W₀ is off by a mean of 0.25 eV (2.6%) and at most 0.7 eV, which passes the limit of 5% that was set beforehand. Their deeper levels aren't checked.", "On 16 measured polarisabilities (of hydrides, halides, three metallocenes and OsO4), ωB97M-V is off by a mean of 0.31 Å³ (3.6%), which passes the limit of 6% that was set beforehand, as do its trends. It had no case like this one, so this counts as unchecked."], "doubts": ["Some of these results are doubtful; see the notes after them."], "vertical_ionisation_energy_eV": {"ωB97M-V": 10.48, "PBE0-D3(BJ)": 10.35, "r²SCAN-D4": 10.07, "B2GP-PLYP-D3(BJ)": 10.56, "CCSD(T)": 10.4}, "Hartree–Fock_orbitals_[binding_eV,kinetic_eV,electrons]": [[11.9, 54.1, 1], [12.3, 53.6, 1], [13.4, 75.5, 1, "moved to the ionisation energy"], [13.7, 57.1, 1], [14.4, 86.3, 2], [15.4, 85.3, 1], [16.0, 75.6, 2], [16.4, 88.3, 1], [16.6, 74.4, 3], [17.2, 80.7, 4], [17.8, 74.0, 1], [18.0, 82.8, 2], [18.8, 56.8, 1], [19.7, 57.7, 2], [20.0, 72.5, 2], [20.4, 59.4, 1], [20.6, 69.7, 1], [21.0, 38.2, 1], [22.2, 45.8, 1], [32.1, 50.9, 1], [34.7, 54.7, 1], [41.2, 105.9, 3], [42.5, 104.8, 3], [68.2, 60.9, 3], [73.2, 60.5, 3], [116.7, 46.4, 1], [120.3, 45.8, 1], [426.7, 601.9, 2], [714.7, 1013.4, 6]], "BEB_cross_section_Å²": {"12 eV": 0.0548, "15 eV": 0.38, "20 eV": 1.57, "30 eV": 4.52, "50 eV": 7.64, "70 eV": 8.89, "100 eV": 9.43, "200 eV": 8.52, "500 eV": 5.56, "1000 eV": 3.52}, "its_peak": {"eV": 107, "Å²": 9.45}, "BEB_rate_coefficient_for_Maxwellian_electrons_m³_per_s": {"kT = 2 eV": {"value": 6.1e-17, "with_the_methods'_highest_and_lowest_ionisation_energies": [6e-17, 6.8e-17]}, "kT = 3 eV": {"value": 6.8e-16, "with_the_methods'_highest_and_lowest_ionisation_energies": [6.8e-16, 7.2e-16]}, "kT = 5 eV": {"value": 6.2e-15, "with_the_methods'_highest_and_lowest_ionisation_energies": [6.1e-15, 6.3e-15]}, "kT = 10 eV": {"value": 4.3e-14, "with_the_methods'_highest_and_lowest_ionisation_energies": [4.3e-14, 4.4e-14]}}, "on_G₀W₀'s_levels": {"G₀W₀_levels_[binding_eV,kinetic_eV,electrons,make-up]": [[10.5, 68.6, 1, "47% N 2p, 39% Ir 5d"], [10.8, 51.9, 1, "73% Ir 5d, 21% Ir 6s"], [11.6, 57.0, 1, "47% N 2p, 27% F 2p"], [11.8, 86.3, 2, "52% Ir 5d, 45% F 2p"], [11.9, 53.9, 1, "71% Ir 5d, 20% Ir 6s"], [13.4, 88.1, 1, "99% F 2p"], [13.5, 68.8, 1, "52% F 2p, 40% N 2p"], [14.0, 79.5, 1, "73% F 2p, 21% N 2p"], [14.3, 90.4, 1, "98% F 2p"], [14.5, 75.6, 3, "77% F 2p"], [15.1, 77.2, 1, "85% F 2p"], [15.5, 73.5, 1, "79% F 2p, 21% Ir 5d"], [15.6, 61.8, 1, "53% Ir 5d, 35% F 2p"], [15.6, 86.3, 3, "96% F 2p"], [15.7, 82.2, 1, "94% F 2p"], [15.9, 68.6, 1, "68% F 2p"], [16.9, 60.3, 1, "40% F 2p, 25% Ir 5d"], [16.9, 69.0, 1, "57% F 2p, 43% Ir 5d"], [17.3, 61.1, 1, "39% F 2p, 32% N 2p"], [17.8, 61.8, 1, "39% F 2p, 30% N 2p"], [18.0, 74.6, 1, "60% F 2p, 27% Ir 5d"], [18.5, 73.6, 1, "55% F 2p, 30% Ir 5d"], [18.7, 39.9, 1, "56% N 2p, 24% H 1s"], [19.2, 44.4, 1, "44% N 2p, 23% Ir 5d"], [27.9, 52.5, 1, "64% N 2s, 28% H 1s"], [28.7, 53.7, 1, "65% N 2s, 27% H 1s"], [35.3, 106.2, 2, "92% F 2s"], [36.3, 107.6, 3, "94% F 2s"], [37.0, 104.3, 1, "86% F 2s"], [62.2, 61.2, 2, "99% Ir 5p", "DFT's"], [63.3, 61.1, 2, "99% Ir 5p", "DFT's"], [64.9, 60.8, 2, "98% Ir 5p", "DFT's"], [106.8, 47.0, 2, "98% Ir 5s", "DFT's"], [394.1, 601.4, 2, "100% N 1s", "DFT's"], [673.8, 1012.9, 6, "100% F 1s", "DFT's"]], "BEB_cross_section_Å²": {"12 eV": 0.126, "15 eV": 0.801, "20 eV": 2.86, "30 eV": 6.42, "50 eV": 9.92, "70 eV": 11.2, "100 eV": 11.6, "200 eV": 10.2, "500 eV": 6.55, "1000 eV": 4.12}, "its_peak": {"eV": 98, "Å²": 11.6}, "BEB_rate_coefficient_for_Maxwellian_electrons_m³_per_s": {"kT = 2 eV": 1.2e-16, "kT = 3 eV": 1.3e-15, "kT = 5 eV": 1e-14, "kT = 10 eV": 6.3e-14}, "agreement": "Its first level, at 10.55 eV, is 1% above ωB97M-V's vertical ionisation energy without its spin–orbit shift. Its peak is 23% above that on Hartree–Fock's levels, and its rate at kT = 3 eV is 86% above theirs."}, "in_ωB97M-V": {"dipole_moment_D": 4.59, "mean_polarisability_Å³": 8.18}, "atoms_in_ωB97X-D3(BJ)_Å": "Ir 0.000 0.000 0.000; F -1.481 0.888 -0.741; F -1.016 -0.647 1.398; F 1.107 0.596 -1.352; N 1.497 -0.905 0.748; H 2.418 -0.876 0.332; H 1.436 -1.454 1.595", "notes_on_the_results": {"doubts": ["In ωB97M-V, IrF3(NH2)⁺ at the neutral's structure is a mixture of spins (⟨S²⟩ is 2.50, against 2.00 for a pure triplet), and no energy is corrected for that."]}, "run_times": ["ωB97X-D3(BJ) relaxations of a neutral species, with its vibrations, and its single points in four functionals and with spin–orbit coupling, and its ions at that structure, its Hartree–Fock orbitals and its dipole in small fields, in PySCF (7 atoms): 1,575 s on 8 vCPUs (AMD EPYC).", "ωB97X-D3(BJ) single points of a neutral and its cation, with the neutral's Hartree–Fock orbitals and G0W0 levels, in PySCF (7 atoms): 66 s on 4 vCPUs (Intel Xeon)."]}